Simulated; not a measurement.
{"formula": "Y3Se4", "space_group": "C2/m", "property": "orbital make-up of the electronic states", "method": {"name": "r²SCAN+rVV10, with Löwdin's projections of the states", "program": "our DFT code", "known_error": "In our tests on 61 crystals, our DFT code and VASP agreed within 0.05 eV on a centre and 1 point on a share nine times in ten, but another choice of orbitals often changes a share by 10 to 60% of itself, and typically moves a centre by 0.1 eV, or by 0.3 for an early metal's d and 0.7 for a metal's p."}, "notes": ["Our DFT code projects the states on free atoms' orbitals, made orthogonal by Löwdin's method, and our own script averages over energy, so counts and shares are approximate.", "A shell's centre is the mean energy of the middle 80% of its filled states, over all its element's atoms, and its marks are the means around their 10% and 90% points. Its count includes its share of the bonds, so a formally empty shell has one too.", "Energies are from the Fermi level, and states are counted down to −17 eV. A shell may have gaps between its marks, so its centre is a mean and needn't be a level. Weight in a distant band can pull a mark far out, and the centre too.", "Densities of states are of both spins, and are converged to about 5%, except beside narrow peaks and in dips. Those at the Fermi level are averaged over about 0.1 eV, so beside a steep edge they take in its tail.", "The rest of the states lies in shells that aren't named, such as most elements' outer s, or in no orbital, as between the atoms. Most metals' empty p shells aren't projected on, so their neighbours' counts and shares take in part of that weight.", "The d shell of Y is wide enough to take in part of the neighbours' states, so its weight in the filled states and at the Fermi level can be too high.", "These states are calculated without spin–orbit coupling, which would split Se 4p."], "caution": "The crystal's structure or ground state is in some doubt; see the notes after the results.", "structure": {"cell": {"a": 14.927, "b": 4.072, "c": 7.099, "beta": 116.54}, "sites": [["Y", "2a", 0, 0, 0], ["Y", "4i", 0.2675, 0, 0.2775], ["Se", "4i", 0.1215, 0, 0.4428], ["Se", "4i", 0.3645, 0, 0.0086]], "relaxed_in": "r²SCAN+rVV10", "starting_structure": "a calculated one from the Alexandria database"}, "values": {"filled_shells": {"Y 4d": {"electrons_per_atom": 1.9, "centre_eV": null, "lower_mark_eV": null, "upper_mark_eV": -0.6}, "Se 4p": {"electrons_per_atom": 4.7, "centre_eV": -4.18, "lower_mark_eV": -5.5, "upper_mark_eV": -3.0}}, "states_at_the_fermi_level_per_eV_per_atom": 0.33, "mean_states_per_eV_per_atom_in_ranges_from_the_fermi_level": {"−1.5 to 0 eV": 0.096, "−0.3 to 0 eV": 0.27, "0 to 0.3 eV": 0.37, "0 to 1.5 eV": 0.64}, "shares_at_the_fermi_level_percent": {"Y 4d": 87, "Se 4p": 8, "the rest": 5}, "states_at_the_fermi_level_per_eV_per_atom_of_its_element": {"Y 4d": 0.68, "Se 4p": 0.049}}, "ground_state": {"method": "r²SCAN+rVV10", "program": "our DFT code", "energy_above_hull_meV_per_atom": 58, "magnetic_order": "none"}, "notes_on_the_results": {"notes": ["Part of Y 4d lies far down, among the s bands, which pull its lower mark down to −11.8 eV, and can pull its centre too, which comes out at −4.50 eV, so neither is given as a value.", "Within 1.5 eV of the Fermi level the density of states, per eV and atom and averaged over about 0.1 eV, is highest (1.25) at +1.15 eV. Unaveraged, it is under 0.002, as in a gap or a very light band, from about −2.43 to −0.73 eV.", "The remaining notes are on the crystal's structure and ground state.", "The crystal lies 58 meV per atom above another structure of this formula, one built by analogy with a form of Y₃Se₂S₂, in space group C2/m too but with its atoms arranged differently."]}, "run_times": {"this_property": ["Our DFT code, r²SCAN+rVV10 single point with density of states (7 atoms, 486 k-points, 3,179-point k-mesh for the density of states): 95 s on 16 vCPUs (Intel Xeon)."]}}